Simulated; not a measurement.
{"formula": "Ta3TeI4Br3", "space_group": "P3m1", "property": "electric field gradients and quadrupole couplings", "method": {"name": "r²SCAN+rVV10", "program": "dft", "known_error": "In our tests on 74 crystals, 83 quadrupole couplings of various elements lay typically 10% from the measured ones, and within 25% four times in five, though small ones can be far off."}, "notes": ["The gradients are for atoms at rest. Vzz is the tensor's principal value of largest size. A coupling is the size of eQVzz/h, for the isotope's tabulated quadrupole moment Q (Stone, IAEA, INDC(NDS)-0833, 2021). A site's number counts its element's sites in the structure's order.", "Spin–orbit coupling is left out, which can move the gradients at and beside Ta, Te and I. In our tests it moved some heavy elements' by next to nothing, and Bi's in Bi₂Se₃ by over half."], "caution": "Some of these results are doubtful; see the notes after them.", "structure": {"cell": {"a": 7.482, "c": 6.822}, "sites": [["Ta", "3d", 0.1301, 0.8699, 0], ["Te", "1a", 0, 0, 0.3099], ["I", "1b", "1/3", "2/3", 0.7748], ["I", "3d", 0.502, 0.498, 0.2242], ["Br", "3d", 0.8356, 0.1644, 0.7551]], "relaxed_in": "r²SCAN+rVV10", "starting_structure": "a calculated one, made by putting other elements into a structure from the Materials Project or the Crystallography Open Database and relaxing it with the learned potential PET-OMat"}, "values": {"sites": {"Ta": {"Vzz_1e21_V_per_m2": -18.0, "asymmetry": 0.13, "isotope": "181Ta", "quadrupole_coupling_size_MHz": 1382, "highest_NQR_line_MHz": 296}, "Te": {"Vzz_1e21_V_per_m2": -0.61, "asymmetry": 0.0}, "I1": {"Vzz_1e21_V_per_m2": -14.6, "asymmetry": 0.0, "isotope": "127I", "quadrupole_coupling_size_MHz": 242, "highest_NQR_line_MHz": 72.7}, "I2": {"Vzz_1e21_V_per_m2": -30.5, "asymmetry": 0.92, "isotope": "127I", "quadrupole_coupling_size_MHz": 507, "highest_NQR_line_MHz": 136}, "Br": {"Vzz_1e21_V_per_m2": -13.7, "asymmetry": 0.56, "Vzz_axis": "at 89° to its shortest bond (to Ta)", "isotope": "79Br", "quadrupole_coupling_size_MHz": 102, "highest_NQR_line_MHz": 53.7}}}, "ground_state": {"method": "r²SCAN+rVV10", "program": "dft", "energy_above_hull_meV_per_atom": 0, "magnetic_order": "none"}, "notes_on_the_results": {"notes": ["By Löwdin's projections, Br's p orbital along the axis of Vzz holds 1.81 electrons, and the two across it 1.69 each on average. These counts move charge from anions to cations, so they compare only between sites with like neighbours, and to about 0.03 electron. In our tests an imbalance of under 0.2 electron followed the gradient poorly.", "Where the asymmetry is near 1, Vzz's sign and axis say little.", "The remaining notes are on the crystal's structure and ground state.", "At its size, the gap in r²SCAN+rVV10 is typically 20 to 40% too narrow, by our tests, and can be under half the real one."]}, "run_times": {"this_property": ["r²SCAN+rVV10 single point with electric field gradients (11 atoms, 150 k-points): 61 s on 4 vCPUs (Intel Xeon).", "r²SCAN+rVV10 single point (11 atoms, 150 k-points): 85 s on 4 vCPUs (Intel Xeon).", "Together these used 9.7 vCPU-minutes."]}}